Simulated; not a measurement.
{"material": "amorphous SiO₂/largely crystalline HfO₂ with an oxide layer of 75% Yb and 25% Ba", "family": "dipole layers between amorphous silica and largely crystalline hafnia", "design": {"dopant": "Ba", "codopant": "Yb", "share": 75}, "added_cations_1e14_per_cm2": {"Ba": 1.81, "Yb": 5.44}, "method": "Learned potentials made this structure. NEP89 quenched the two films, and PET-MAD relaxed them, and then, with every mass set to 25 u, melted the middle of the stack at 5000 K, held it at 3200 K for 4.5 ps, cooled it to 1400 K in 9 ps and then to 100 K, and relaxed it. r²SCAN in VASP at 420 eV (PAW, Γ point, dipole correction) then relaxed it for up to 12 steps, towards 0.12 eV/Å. Atoms tagged 0 stayed where the potentials put them, and those tagged 2 moved as one body. A threshold shift is the vacuum step of a blank, which is the same stack with a layer of HfO₂, less this stack's. The learned potential is poor for open 4f shells, so it melted Lu in place of Yb, and only the DFT relaxation tells the two apart. There Yb is trivalent, with its 4f electrons held in the core, so their levels are left out of the gap. Our DFT code has no PAW file of Eu, Gd or Yb with 4f in the core, so VASP calculated these cells. The undoped ones are our DFT code's.", "check_against_measurements": "This method missed its check: for six elements, differences between mean shifts were 0.32 V off, where 0.25 was allowed and predicting no change gives 0.44. That supports a large change's direction, and not its size. The other quantities are unchecked. No measured shift was compared for Ba. No measured shift was compared for Yb.", "limits": "There is no silicon channel, gate metal or fixed charge, and the layer was put at the interface by hand. The potentials have no explicit long-range electrostatics. PET-MAD's energies favour large dipoles more than r²SCAN's do, so it probably exaggerates differences between layers. The slab's free faces can set its gap. The melt's height is fixed by an assumed volume for each oxide, which the added thickness mostly repeats.", "note": "This is one small glass. Its step scatters from glass to glass by 0.6 to 1.2 V, depending on the layer, so only the mean of many is a prediction. A state's shares are of its weight inside VASP's PAW spheres, and another division would give other shares.", "zero_of_the_shifts": "The blank only adds HfO₂ to HfO₂, which should shift nothing, yet its vacuum step lies 0.26 ± 0.05 V from that of the stack with no layer, for an unknown cause. So the zero of these shifts is unsure by about that much, and those from the blank were mostly more negative than the measured ones.", "threshold_shift_of_all_cells_V": {"mean": -0.688, "standard_error": 0.084, "cells": 128, "mean_from_the_stack_with_no_layer": -0.423}, "r2SCAN": {"vacuum_step_hafnia_less_silica_eV": -2.223, "slab_gap_eV": 3.441, "highest_filled_state_shares": {"O": 0.92, "Si": 0.01, "Hf": 0.0, "Yb": 0.07, "Ba": 0.0}, "lowest_empty_state_shares": {"O": 0.14, "Si": 0.0, "Hf": 0.86, "Yb": 0.0, "Ba": 0.0}, "threshold_shift_V": 0.562, "largest_force_left_eV_per_angstrom": 0.248, "dopants": {"Ba": {"effective_coordination_number": 7.25, "oxygen_bond_angstrom": 2.784, "share_of_its_oxygens_on_Si": 0.71, "share_of_its_oxygens_on_Hf": 0.36}, "Yb": {"effective_coordination_number": 4.59, "oxygen_bond_angstrom": 2.166, "share_of_its_oxygens_on_Si": 0.67, "share_of_its_oxygens_on_Hf": 0.29}}, "Si_O_Si_bridges": 40, "oxygens_on_one_Si": 16, "O_O_bonds": 0}, "structure_from_the_learned_potentials": {"cell_angstrom": [10.5, 10.5, 29.0], "elements": "O O O O O O Si O O O O Si O Si O O O O O O Si Si O O O Si O O Si Si O O Si O O O Si Si O O O Si O Si O Si O O O O O Si Si Si O O Si Si O Si O Si O Si O O O Si O O O Si O Hf Hf O O Hf O Hf Hf O O Hf O O Hf O O O O O Hf Hf Hf O O O O O O Hf O Hf O O O Hf O Hf O Hf Hf Hf O O Hf O O O O O O Hf O O O O O O O O Hf O O O Hf Hf O O Hf Hf O O O Yb O O O Yb Yb O Ba O O O Yb O O Ba O Yb Yb", "tags": "0111001010010010101010111001010000101100101101000110011100100100110111011222112211222222211111112221222212221112211111212111122211211221212221111111111111111111111", "positions_angstrom": [[5.513, 0.102, 5.429], [7.949, 0.633, 11.855], [1.246, 7.56, 10.823], [6.216, 7.153, 10.32], [1.048, 9.253, 6.192], [4.401, 6.578, 8.317], [4.376, 3.591, 9.582], [0.268, 1.223, 5.388], [3.768, 3.162, 13.512], [9.171, 1.807, 7.374], [7.974, 6.078, 5.26], [2.226, 3.127, 13.059], [6.774, 4.021, 6.238], [9.333, 6.546, 8.001], [1.666, 5.656, 15.983], [2.059, 8.61, 8.506], [9.552, 0.637, 9.64], [5.366, 3.629, 8.319], [9.461, 6.659, 9.586], [2.837, 3.448, 8.879], [5.093, 7.674, 9.225], [8.251, 4.642, 6.038], [4.642, 4.986, 10.465], [3.945, 8.278, 13.06], [9.895, 4.403, 15.608], [6.03, 10.327, 8.443], [4.247, 4.987, 6.275], [6.256, 10.457, 10.025], [10.263, 1.562, 8.526], [2.367, 8.523, 10.106], [8.074, 7.434, 7.446], [4.642, 2.486, 6.02], [9.298, 1.867, 5.754], [9.106, 3.44, 5.316], [9.156, 9.024, 11.194], [2.879, 0.58, 5.928], [3.112, 6.199, 16.484], [0.148, 6.302, 10.63], [4.71, 0.629, 7.902], [7.489, 8.835, 5.333], [0.152, 0.602, 12.005], [4.408, 0.924, 6.312], [10.038, 5.879, 12.041], [0.787, 0.396, 13.468], [7.22, 0.104, 7.389], [0.992, 4.233, 15.502], [5.75, 8.758, 8.206], [9.016, 5.047, 7.427], [2.831, 7.26, 6.372], [1.93, 3.234, 11.464], [2.558, 9.801, 11.109], [1.318, 0.357, 6.308], [1.547, 7.996, 7.098], [1.566, 3.653, 9.911], [7.151, 5.646, 14.969], [1.129, 5.2, 9.946], [7.268, 7.373, 6.013], [4.265, 6.544, 6.695], [2.111, 9.905, 13.582], [5.257, 3.793, 6.707], [1.049, 0.831, 7.845], [5.974, 5.645, 11.134], [5.643, 7.14, 6.053], [7.098, 10.354, 5.777], [4.758, 2.412, 10.554], [3.909, 8.056, 10.227], [0.276, 7.023, 7.381], [9.347, 0.133, 11.167], [1.401, 4.292, 13.886], [0.306, 2.856, 9.316], [8.124, 0.929, 5.116], [3.412, 9.715, 12.541], [7.52, 10.139, 18.151], [0.391, 1.9, 23.454], [0.392, 7.155, 23.452], [5.644, 3.053, 23.875], [9.1, 9.851, 20.249], [5.744, 3.783, 18.039], [9.146, 8.305, 23.877], [9.143, 9.74, 22.348], [0.294, 0.522, 19.757], [0.396, 9.509, 18.32], [2.137, 8.303, 23.878], [7.391, 7.156, 23.457], [7.391, 0.651, 21.867], [3.891, 0.651, 21.865], [2.142, 4.489, 22.355], [5.642, 8.304, 23.884], [9.142, 5.862, 23.825], [5.565, 5.077, 19.996], [5.593, 10.375, 20.041], [0.459, 4.366, 18.341], [2.342, 8.738, 18.472], [5.722, 9.082, 18.101], [7.619, 0.894, 19.709], [9.164, 7.21, 20.116], [7.395, 3.377, 22.06], [3.892, 5.902, 21.87], [0.395, 5.894, 21.872], [8.236, 8.071, 16.616], [0.393, 3.368, 22.063], [3.891, 7.153, 23.456], [5.639, 0.613, 23.822], [2.141, 9.738, 22.347], [1.546, 1.809, 13.767], [0.392, 8.618, 22.054], [2.144, 5.86, 23.826], [5.643, 4.493, 22.351], [6.725, 2.42, 18.921], [3.803, 0.908, 19.72], [7.317, 5.131, 17.85], [5.641, 9.741, 22.353], [9.146, 4.491, 22.354], [7.548, 5.928, 19.747], [4.267, 7.883, 19.066], [2.252, 4.665, 20.198], [2.147, 3.494, 18.342], [1.828, 1.732, 19.199], [2.14, 3.05, 23.883], [6.967, 7.71, 18.959], [3.892, 3.376, 22.066], [3.785, 10.29, 18.035], [5.325, 3.155, 16.238], [3.721, 6.117, 19.809], [4.205, 6.014, 15.324], [9.141, 0.61, 23.821], [3.893, 8.624, 22.068], [0.391, 0.644, 21.869], [3.57, 5.276, 17.832], [9.071, 4.678, 20.277], [7.391, 5.903, 21.873], [9.905, 6.694, 17.868], [8.95, 8.472, 18.523], [9.142, 3.052, 23.88], [5.64, 5.862, 23.825], [9.516, 6.99, 14.618], [7.392, 1.907, 23.45], [0.187, 5.826, 19.632], [7.391, 8.625, 22.066], [2.14, 0.608, 23.819], [3.891, 1.903, 23.451], [8.731, 6.01, 16.238], [2.272, 9.962, 20.231], [2.743, 7.743, 16.78], [7.071, 8.659, 13.48], [5.425, 4.281, 14.416], [7.363, 4.887, 11.02], [4.104, 2.736, 18.89], [10.248, 10.28, 14.504], [8.697, 8.89, 14.768], [6.041, 1.699, 11.94], [5.442, 8.889, 16.185], [3.805, 1.076, 15.455], [9.384, 1.775, 19.428], [5.841, 5.977, 12.734], [1.856, 3.104, 16.328], [7.129, 9.007, 11.417], [6.844, 3.252, 13.236], [1.868, 7.127, 19.559], [1.359, 7.12, 13.616], [4.569, 0.318, 12.795], [8.136, 5.038, 12.979], [5.475, 7.615, 14.417]]}, "structure_after_r2SCAN": {"cell_angstrom": [10.5, 10.5, 29.0], "elements": "O O O O O O Si O O O O Si O Si O O O O O O Si Si O O O Si O O Si Si O O Si O O O Si Si O O O Si O Si O Si O O O O O Si Si Si O O Si Si O Si O Si O Si O O O Si O O O Si O Hf Hf O O Hf O Hf Hf O O Hf O O Hf O O O O O Hf Hf Hf O O O O O O Hf O Hf O O O Hf O Hf O Hf Hf Hf O O Hf O O O O O O Hf O O O O O O O O Hf O O O Hf Hf O O Hf Hf O O O Yb O O O Yb Yb O Ba O O O Yb O O Ba O Yb Yb", "tags": "0111001010010010101010111001010000101100101101000110011100100100110111011222112211222222211111112221222212221112211111212111122211211221212221111111111111111111111", "positions_angstrom": [[5.513, 0.102, 5.429], [7.991, 0.739, 11.839], [1.259, 7.561, 10.786], [6.211, 7.163, 10.288], [1.048, 9.253, 6.192], [4.401, 6.578, 8.317], [4.369, 3.59, 9.572], [0.268, 1.223, 5.388], [3.709, 3.384, 13.419], [9.171, 1.807, 7.374], [7.974, 6.078, 5.26], [2.177, 3.324, 12.977], [6.774, 4.021, 6.238], [9.333, 6.546, 8.001], [1.399, 5.9, 15.775], [2.059, 8.61, 8.506], [9.577, 0.603, 9.644], [5.366, 3.629, 8.319], [9.429, 6.74, 9.588], [2.837, 3.448, 8.879], [5.078, 7.686, 9.215], [8.251, 4.642, 6.038], [4.635, 4.991, 10.426], [3.784, 8.422, 12.98], [9.635, 4.679, 15.162], [6.03, 10.327, 8.443], [4.247, 4.987, 6.275], [6.305, 10.466, 10.018], [10.263, 1.562, 8.526], [2.364, 8.558, 10.09], [8.074, 7.434, 7.446], [4.642, 2.486, 6.02], [9.298, 1.867, 5.754], [9.106, 3.44, 5.316], [9.341, 9.162, 11.499], [2.879, 0.58, 5.928], [2.837, 6.474, 16.274], [0.147, 6.322, 10.586], [4.71, 0.629, 7.902], [7.489, 8.835, 5.333], [0.187, 0.933, 11.975], [4.408, 0.924, 6.312], [10.043, 5.895, 11.996], [0.764, 0.66, 13.454], [7.22, 0.104, 7.389], [0.746, 4.483, 15.248], [5.75, 8.758, 8.206], [9.016, 5.047, 7.427], [2.831, 7.26, 6.372], [1.892, 3.32, 11.395], [2.482, 9.88, 11.044], [1.318, 0.357, 6.308], [1.547, 7.996, 7.098], [1.538, 3.691, 9.844], [7.047, 5.897, 14.768], [1.072, 5.234, 9.822], [7.268, 7.373, 6.013], [4.265, 6.544, 6.695], [2.046, 10.132, 13.524], [5.257, 3.793, 6.707], [1.049, 0.831, 7.845], [5.904, 5.705, 11.158], [5.643, 7.14, 6.053], [7.098, 10.354, 5.777], [4.775, 2.426, 10.551], [3.916, 8.125, 10.219], [0.276, 7.023, 7.381], [9.421, 0.271, 11.225], [1.319, 4.521, 13.698], [0.27, 2.873, 9.296], [8.124, 0.929, 5.116], [3.332, 9.883, 12.478], [7.101, 10.488, 17.86], [-0.029, 2.275, 23.152], [-0.029, 7.53, 23.15], [5.224, 3.428, 23.573], [8.698, 10.198, 19.962], [5.37, 4.136, 17.853], [8.725, 8.68, 23.574], [8.722, 10.115, 22.046], [-0.113, 0.857, 19.452], [0.014, 9.859, 18.033], [1.716, 8.678, 23.576], [6.971, 7.532, 23.155], [6.971, 1.026, 21.565], [3.47, 1.026, 21.563], [1.721, 4.864, 22.053], [5.222, 8.68, 23.582], [8.722, 6.238, 23.523], [5.159, 5.443, 19.756], [5.18, 10.698, 19.774], [0.06, 4.736, 18.048], [1.938, 9.06, 18.187], [5.322, 9.409, 17.879], [7.226, 1.233, 19.414], [8.763, 7.565, 19.786], [6.975, 3.752, 21.758], [3.471, 6.277, 21.568], [-0.026, 6.269, 21.57], [7.947, 8.388, 16.281], [-0.027, 3.743, 21.761], [3.471, 7.528, 23.154], [5.218, 0.988, 23.52], [1.72, 10.113, 22.045], [1.534, 2.046, 13.785], [-0.029, 8.993, 21.752], [1.724, 6.236, 23.524], [5.223, 4.869, 22.049], [6.289, 2.802, 18.84], [3.387, 1.238, 19.443], [6.962, 5.46, 17.635], [5.221, 10.116, 22.051], [8.725, 4.866, 22.052], [7.144, 6.295, 19.47], [3.874, 8.218, 18.825], [1.83, 5.028, 19.928], [1.743, 3.823, 18.132], [1.424, 2.118, 19.075], [1.719, 3.425, 23.581], [6.601, 8.05, 18.629], [3.472, 3.751, 21.764], [3.366, 10.598, 17.776], [5.125, 3.431, 16.084], [3.312, 6.477, 19.546], [4.006, 6.271, 15.198], [8.72, 0.985, 23.518], [3.472, 9.0, 21.765], [-0.029, 1.019, 21.567], [3.246, 5.567, 17.637], [8.676, 5.06, 19.997], [6.97, 6.278, 21.57], [9.649, 7.115, 17.603], [8.568, 8.833, 18.209], [8.722, 3.428, 23.578], [5.219, 6.238, 23.523], [9.403, 7.304, 14.443], [6.972, 2.282, 23.148], [-0.199, 6.182, 19.351], [6.97, 9.0, 21.764], [1.72, 0.983, 23.517], [3.47, 2.278, 23.149], [8.557, 6.365, 15.996], [1.858, 10.291, 19.94], [2.406, 8.01, 16.551], [6.897, 8.842, 13.259], [5.307, 4.516, 14.265], [7.338, 5.011, 11.155], [3.693, 3.026, 18.574], [10.181, 10.574, 14.454], [8.583, 9.208, 14.448], [6.071, 1.728, 11.922], [5.111, 9.196, 15.973], [3.765, 1.294, 15.318], [8.98, 2.078, 19.059], [5.502, 6.117, 12.675], [1.494, 3.363, 16.17], [7.278, 8.981, 11.244], [6.766, 3.35, 13.25], [1.484, 7.478, 19.306], [1.265, 7.408, 13.486], [4.479, 0.481, 12.752], [8.24, 5.004, 13.047], [5.345, 7.821, 14.269]]}, "run_times": ["melt and quench of 2 cells with the learned potential PET-MAD, 64 runs (163 atoms): 3,443 to 9,035 s each on 4 vCPUs (AMD EPYC, Intel Xeon).", "r²SCAN relaxation in VASP, 128 runs (163 atoms): 1,469 to 5,126 s each on 16 vCPUs (AMD EPYC, Intel Xeon).", "HSE06 single point in VASP, 4 runs (163 atoms): 1,320 to 2,649 s each on 16 vCPUs (AMD EPYC, Intel Xeon)."]}